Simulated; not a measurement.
{"formula": "TiNb2Zn", "space_group": "P4mm", "property": "magnetic moments under pressure", "method": {"name": "r²SCAN, from cells of slightly less and more volume with the shape and atoms relaxed, at 0 K", "program": "dft", "known_error": "In our tests of r²SCAN on three strongly magnetic metals, the net moment's fall with pressure was within 12% of the measured one in two of them, but three times too small in YFe₂, and in 29 crystals whose d ln m/d ln V was 1 or more, another meta-GGA found no magnetic order in half, and typically differed by a factor of two in the rest."}, "caution": "The crystal's structure or ground state is in some doubt; see the notes after the results.", "structure": {"cell": {"a": 3.339, "c": 6.011}, "sites": [["Ti", "1a", 0, 0, 0], ["Nb", "1a", 0, 0, 0.4987], ["Nb", "1b", 0.5, 0.5, 0.2547], ["Zn", "1b", 0.5, 0.5, 0.7565]], "relaxed_in": "r²SCAN", "starting_structure": "a calculated one from the Alexandria database"}, "values": {"log_moment_slope_with_log_volume": null, "hydrostatic_bulk_modulus_GPa": 131}, "ground_state": {"method": "r²SCAN", "program": "dft", "energy_above_hull_meV_per_atom": 59, "magnetic_order": "antiferromagnetic", "kind_of_order_is_decided_in_this_method": false}, "notes_on_the_results": {"notes": ["With 2% less and more volume (steps of 0.02 in ln V), and the shape and atoms relaxed, in the same magnetic order, the pressure changes by +2.72 and −2.50 GPa, which is a bulk modulus of 131 GPa. Each 1% of volume changes a by 0.31% and c by 0.39%.", "The moments are lost when squeezed, so no slope is given. From the squeezed cell to the stretched one, the integral of the spin density's size is 0.000, 0.154 and 0.234 μB per atom.", "The remaining notes are on the crystal's structure and ground state.", "The magnetic order is undecided, since the lowest states are too close to rank with confidence. Only some starts reach its moments, and DFT often gives such a metal moments that the real one lacks, so this one's may not be real."]}, "run_times": {"this_property": ["r²SCAN relaxation in a fixed cell, 6 runs (8 atoms, 800 k-points, spin-polarised): from 49 s (3 steps) to 70 s (4 steps) on 16 vCPUs (Intel Xeon), summing to 5.7 min."]}}